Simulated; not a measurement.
{"formula": "W2Ru3Ga", "space_group": "P4/mmm", "property": "plasma frequency and Fermi velocity", "method": {"name": "r²SCAN", "program": "The DFT code and BoltzTraP2 26.3.1", "known_error": "In our tests on 28 metals, its plasma frequencies missed the measured ones by 13% in the median and were mostly too high, most of all in the magnets Fe and FeSn, at 1.7 and 2.6 times the measured."}, "notes": ["BoltzTraP2 interpolated the bands from 225 irreducible k-points. The sums over the Fermi surface are at 300 K, without spin–orbit coupling. The plasma frequency is Drude's, unscreened. All electrons are taken to have one mean free path λ, which isn't calculated. Correlations that make electrons heavier are left out."], "values": {"plasma_frequency_eV": 6.44, "rms_fermi_velocity_1e5_m_per_s": 5.58, "resistivity_times_mean_free_path_1e-16_ohm_m2": 7.09, "lowest_plasma_frequency_eV": 4.55, "highest_plasma_frequency_eV": 7.2, "resistivity_times_mean_free_path_along_best_axis_1e-16_ohm_m2": 5.7, "resistivity_times_mean_free_path_along_worst_axis_1e-16_ohm_m2": 13.9}, "structure": {"cell": {"a": 2.89, "c": 10.28}, "sites": [["W", "2g", 0, 0, 0.1772], ["Ru", "1c", 0.5, 0.5, 0], ["Ru", "2h", 0.5, 0.5, 0.344], ["Ga", "1b", 0, 0, 0.5]], "relaxed_in": "r²SCAN", "starting_structure": "a calculated one from the Alexandria database"}, "ground_state": {"method": "r²SCAN", "program": "dft", "energy_above_hull_meV_per_atom": 74, "magnetic_order": "none"}, "notes_on_the_results": {"notes": ["The plasma frequency is 7.20 eV in the ab plane and 4.55 along c, with a root mean square of 6.44. On their own k-mesh, these sums have 0.73 states per eV and atom at the Fermi level.", "The resistivity times λ is 5.70 × 10⁻¹⁶ Ω m² in the ab plane and 13.9 along c, with a harmonic mean of 7.09."]}, "run_times": {"this_property": ["r²SCAN single point with band energies, 3 runs (6 atoms, 512 k-points): from 11 s (bands at 98 k-points) to 20 s (bands at 320 k-points) on 4 vCPUs (AMD EPYC), summing to 46 s.", "BoltzTraP2, band interpolation and Boltzmann transport, 2 runs (6 atoms, 8 bands): 17 s (225 irreducible k-points) and 18 s (98 irreducible k-points) on 4 vCPUs (AMD EPYC).", "Together these used 5.4 vCPU-minutes."]}}